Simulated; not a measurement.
{"formula": "RhPSe", "space_group": "P2_13", "property": "vacancy", "of": {"defect": "Rh vacancy", "charge": 0}, "method": {"name": "r²SCAN supercell, relaxed in a fixed cell", "program": "dft", "known_error": "In 25 pure metals the vacancy's energy was 0.3 eV from the measured one on average and up to 1.1 eV off, and five vacancies other than O's in compounds with a gap were 0.2 to 1.1 eV too low; no alloy or metallic compound was checked, and of magnetic compounds only two oxides, whose O vacancies were 0.3 and 0.9 eV too high."}, "notes": ["It is in a supercell of 72 atoms that repeats every 10.1 Å.", "In the compound the chemical potential of Rh is at most its element's, and wherever it is lower, the vacancy costs less by as much.", "Only the neutral defect was calculated, though in a crystal with a gap a charged one may cost less.", "The remaining notes are on the crystal's structure and ground state.", "A real form can lie above another if it is made at high pressure or temperature. DFT can also misrank two forms, as r²SCAN puts rutile above anatase, and hcp Co above bcc.", "The gap in r²SCAN is typically 20 to 30% too narrow, by our tests."], "values": {"formation_energy_with_its_atom_put_in_its_element_eV": 4.86, "the_same_with_no_atom_moved_eV": 5.24, "element_as": "fcc Rh (space group Fm-3m)", "change_of_net_moment_muB": 1.0}, "structure": {"cell": {"a": 5.826}, "sites": [["Rh", "4a", 0.0138, 0.0138, 0.0138], ["P", "4a", 0.6135, 0.6135, 0.6135], ["Se", "4a", 0.3847, 0.3847, 0.3847]], "relaxed_in": "r²SCAN", "starting_structure": "a calculated one from the Materials Project"}, "ground_state": {"method": "r²SCAN", "program": "dft", "energy_above_hull_meV_per_atom": 20, "magnetic_order": "none"}, "notes_on_the_results": {"notes": ["Relaxing moves the nearest atoms: 3 P by 0.19 Å outwards; 3 Se by 0.05 Å inwards.", "Some of its spins oppose each other, with up to 0.3 μB on one atom. The crystal's gap in r²SCAN is 1.37 eV, and the vacancy leaves 3.0 empty states in it, about 0.9 eV above the valence band. Its filled levels lie up to about 0.2 eV above the valence band.", "A learned potential (PET-OMat) gave DFT its first guess, and found no other low minimum by pushing the atoms around this vacancy. Two further starting structures for DFT had a new bond between two of the vacancy's anions, or one anion moved into the empty site. Those gave no clearly lower form. Also relaxed: the same site from a starting structure with an anion in the empty site, 1.53 eV higher (its largest move is Se's 2.46 Å, its shortest new contact is P–Se at 2.39 Å and its highest filled level lies about 1.0 eV above the valence band).", "The remaining notes are on the crystal's structure and ground state.", "The crystal lies 20 meV per atom above another structure of this formula, one from Alexandria in space group Pca2_1."]}, "run_times": {"this_property": ["The learned potential PET-OMat, relaxations of a supercell with a vacancy (71 atoms, 1 defect position): 30 s on 16 vCPUs (AMD EPYC).", "r²SCAN relaxation in a fixed cell, 6 runs (9 k-points): from 49 s (71 atoms, 7 steps) to 1.8 min (71 atoms, spin-polarised, 5 steps) on 16 vCPUs (Intel Xeon), summing to 7.8 min.", "r²SCAN single point, 8 runs (71 atoms, spin-polarised): from 69 s to 2.5 min (both of those: 9 k-points) on 16 vCPUs (Intel Xeon), summing to 13 min.", "r²SCAN single point, 2 runs (12 atoms): 13 s (54 k-points) and 25 s (96 k-points) on 4 vCPUs (Intel Xeon).", "Together these used 5.8 vCPU-hours.", "Its runs, timed or not, include those on the perfect crystal, but not any shared ones behind its element's energy."]}}